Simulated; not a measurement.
{"formula": "Sc2Pt4AlSi", "space_group": "Amm2", "property": "Bader charges", "method": {"name": "r²SCAN, with Bader's analysis of the density", "program": "our DFT code", "known_error": "In our tests on over 100 crystals, our DFT code's and VASP's mean charges of an element differed by 0.01 e in the median, and by about 0.3 e at most, in perchlorates, where our DFT code's match a calculation with all the electrons."}, "notes": ["Sites are numbered by element in the order of the structure's list, and are given only where an element's atoms differ by 0.05 e or more.", "A Bader charge is not an oxidation state: in a salt it's usually smaller, and in an alloy it also counts how the atoms share the space.", "Our own script averages the atoms' charges, and gives any maximum of the density on a bond between two like atoms of a non-metal or metalloid to those atoms.", "Electrons between the atoms, as in an electride, count as an atom's unless the density has a maximum there.", "The values leave out spin–orbit coupling."], "values": {"mean_charges_e": {"Sc": 1.7, "Pt": -1.56, "Al": 1.99, "Si": 0.85}, "charges_of_unlike_sites_e": {"Pt1": -1.61, "Pt2": -1.5}, "mean_basin_volumes_Å3": {"Sc": 10.2, "Pt": 23.0, "Al": 5.6, "Si": 10.8}}, "structure": {"cell": {"a": 7.113, "b": 3.556, "c": 10.193}, "sites": [["Sc", "2a", 0, 0, 0], ["Sc", "2b", 0.5, 0, 0.086], ["Pt", "4c", 0.2062, 0, 0.6772], ["Pt", "4c", 0.3017, 0, 0.4076], ["Al", "2a", 0, 0, 0.2779], ["Si", "2b", 0.5, 0, 0.8072]], "relaxed_in": "r²SCAN", "starting_structure": "a calculated one from the Open Quantum Materials Database"}, "ground_state": {"method": "r²SCAN", "program": "our DFT code", "energy_above_hull_meV_per_atom": 42, "magnetic_order": "none"}, "run_times": {"this_property": ["Our DFT code, r²SCAN single point with Bader charges (8 atoms, 750 k-points): 49 s on 4 vCPUs (AMD EPYC)."]}}